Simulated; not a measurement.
{"formula": "NiPdGe2", "space_group": "P2_1/m", "property": "Bader charges", "method": {"name": "r²SCAN, with Bader's analysis of the density", "program": "our DFT code", "known_error": "In our tests on over 100 crystals, our DFT code's and VASP's mean charges of an element differed by 0.01 e in the median, and by about 0.3 e at most, in perchlorates, where our DFT code's match a calculation with all the electrons."}, "notes": ["A Bader charge is not an oxidation state: in a salt it's usually smaller, and in an alloy it also counts how the atoms share the space.", "Our own script averages the atoms' charges, and gives any maximum of the density on a bond between two like atoms of a non-metal or metalloid to those atoms.", "Electrons between the atoms, as in an electride, count as an atom's unless the density has a maximum there."], "structure": {"cell": {"a": 5.555, "b": 3.518, "c": 6.035, "beta": 90.27}, "sites": [["Ni", "2e", 0.006, 0.25, 0.3077], ["Pd", "2e", 0.5016, 0.25, 0.1954], ["Ge", "2e", 0.1706, 0.25, 0.9143], ["Ge", "2e", 0.7109, 0.25, 0.5803]], "relaxed_in": "r²SCAN", "starting_structure": "a calculated one from the Open Quantum Materials Database"}, "values": {"mean_charges_e": {"Ni": -0.13, "Pd": -0.39, "Ge": 0.26}, "mean_basin_volumes_Å3": {"Ni": 12.2, "Pd": 16.7, "Ge": 15.0}}, "ground_state": {"method": "r²SCAN", "program": "our DFT code", "energy_above_hull_meV_per_atom": 16, "magnetic_order": "none"}, "run_times": {"this_property": ["Our DFT code, r²SCAN single point with Bader charges (8 atoms, 720 k-points): 15 s on 16 vCPUs (AMD EPYC)."]}}